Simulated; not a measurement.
{"formula": "SrAu3In3", "space_group": "Pmmn", "property": "electron–phonon coupling and superconductivity", "method": {"name": "Harmonic phonons and their coupling to the electrons by linear response in r²SCAN, without spin–orbit coupling, and then the isotropic Eliashberg equations, with an assumed μ* of 0.13, the conventional value (arXiv:cond-mat/9604124), which we take at the phonons' root mean square energy", "program": "dft", "known_error": "In our tests on 39 superconductors it gave 0.3 to 5.5 times the measured transition temperature, and typically 1.3 times, on 20 its λ was typically 1.5 times the value inferred from experiment, and a few metals that hardly superconduct, or don't, got transitions of up to 12 K."}, "notes": ["The mesh of phonons stands for a supercell 12 Å wide. The electrons' smearing of 0.4 eV, with which the phonons were calculated, can hide a weak charge-density wave. For the sums over the Fermi surface, the phonons and their coupling were interpolated onto a much denser mesh.", "Spin–orbit coupling is left out, which may matter with Au.", "A transition temperature of zero means that none was found down to 0.1 K.", "Our own script gets the gap at 0 K, which is Δ and not 2Δ, from the isotropic transition by Mitrović's fit, the coherence length from that gap, and the penetration depth from λ and the plasma energy, as means over directions for a crystal without defects."], "caution": "Some of these results are doubtful; see the notes after them.", "structure": {"origin_choice": 2, "cell": {"a": 4.571, "b": 7.834, "c": 9.17}, "sites": [["Sr", "2a", 0.25, 0.25, 0.2276], ["Au", "2b", 0.25, 0.75, 0.4515], ["Au", "4e", 0.25, 0.0207, 0.9101], ["In", "2b", 0.25, 0.75, 0.131], ["In", "4e", 0.25, 0.0528, 0.6146]], "relaxed_in": "r²SCAN", "starting_structure": "a calculated one from the Materials Project"}, "values": {"electron_phonon_coupling_lambda": 0.44, "lambda_by_the_element_that_moves": {"Sr": 0.05, "Au": 0.24, "In": 0.15}, "three_lowest_branches_share_of_lambda_percent": 18, "most_strongly_coupled_share_of_the_zone_that_gives_half_of_lambda_percent": 45, "superconducting_temperature_K": 0.24, "superconducting_temperature_at_other_mu_star_K": {"0.10": 0.49, "0.16": 0}, "superconducting_temperature_anisotropic_K": 0.24, "superconducting_temperature_by_mcmillans_formula_K": 0.29, "superconducting_temperature_by_allen_and_dynes_formula_K": 0.29, "superconducting_gap_meV": 0.036, "london_penetration_depth_nm": 49, "coherence_length_nm": 3200, "sommerfeld_coefficient_with_phonon_enhancement_mJ_per_K2_per_mol_of_formula_units": 7.8, "states_of_both_spins_at_fermi_level_per_eV_per_atom": 0.33, "plasma_energy_eV": 4.8, "root_mean_square_fermi_speed_1e6_m_per_s": 0.79, "coupling_weighted_logarithmic_mean_phonon_energy_meV": 7.3, "coupling_weighted_root_mean_square_phonon_energy_meV": 9.7, "lambda_times_mean_square_phonon_energy_meV2": 41, "phonon_energy_below_which_half_of_lambda_lies_meV": 6.6, "highest_phonon_energy_meV": 20}, "ground_state": {"method": "r²SCAN", "program": "dft", "energy_above_hull_meV_per_atom": 0, "magnetic_order": "none"}, "notes_on_the_results": {"notes": ["The anisotropic transition temperature is from equations that let the gap vary over the Fermi surface, and follow the density of states away from the Fermi level. At a quarter of that temperature, the middle 90% of the states at the Fermi level have gaps of 0.031 to 0.041 meV, a spread of 27% of their mean. With a transition under 1 K, that spread is unsure, and isn't among the values.", "With an eighth of the points on the mesh for the Fermi surface, λ comes out within 1%, and the transition within 0.1 K. The full mesh's density of states is within 3% of the converged one. The phonons' own mesh wasn't refined. At q = (0, 0, 0.5), q = (0, 0.5, 0), q = (0, 0.5, 0.5), q = (0.5, 0, 0.5), q = (0.5, 0.5, 0) and q = (0.5, 0.5, 0.5) in the reciprocal axes of the cell that is given, where a distortion would double the primitive cell, the phonons are merely interpolated, so an instability there could be missed."]}, "run_times": {"this_property": ["r²SCAN single point (14 atoms, 45 k-points): 18 s on 4 vCPUs (Intel Xeon).", "r²SCAN single point (14 atoms, 280 k-points): 14 s on 16 vCPUs (Intel Xeon).", "r²SCAN relaxation (14 atoms, 108 k-points, 4 steps): 14 s on 16 vCPUs (Intel Xeon).", "r²SCAN DFPT electron–phonon coupling with its ground state, Boltzmann resistivity and Eliashberg equations (14 atoms, 108 k-points, 4-point q-mesh, 2,048-point fine k- and q-mesh): 3.0 h on 60 vCPUs (Intel Xeon).", "Together these used 183 vCPU-hours."]}}